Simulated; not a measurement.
{"formula": "Ba2B4Se13", "space_group": "P2_1/c", "property": "point defect", "of": {"defect": "interstitial H"}, "method": {"name": "DD-RSH-CAM supercell at one k-point, with the atoms held where r²SCAN left them after a search in PBEsol, and corrected for its size", "program": "VASP 6.6.1, with our DFT code for the band gap and the permittivities, and pydefect 0.10.1 for the correction"}, "notes": ["Charges from +1 to −1 were calculated, in a supercell of 76 atoms whose images lie 11.8 Å apart. There, at one mean-value k-point, away from Γ, VASP relaxed eleven defect structures with PBEsol, and then, with r²SCAN, the best at each charge that the defect held. A relaxation stops, often at its first step in the second functional, once it is predicted to gain under 4 meV more in the first or 8 meV in the second, and that gain is counted. One that runs out of steps may have up to 50 meV left. The size correction (after Kumagai and Oba) uses a static permittivity of 8.4 to 11.1 by axis.", "VASP then ran DD-RSH-CAM on four of the defect's structures and on the perfect cell, with the atoms held. Those are the states that were stable in r²SCAN or might become so, and the hybrid hasn't tested any other charge. The valence-band top is the perfect cell's highest level, moved by r²SCAN's step from its k-point to the true top, and the gap of 2.7 eV is DD-RSH-CAM's by our DFT code. DD-RSH-CAM's share of exact exchange falls from 100% at short range to 17% at long range, which is the inverse of the crystal's electronic permittivity, and is half way between at 0.4 Å.", "Only its likeliest places were calculated, so a lower one may have been missed. Only the nearest neighbours are listed, so longer bonds may be left out.", "The remaining notes are on the crystal's structure and ground state.", "The gap in r²SCAN is typically 20 to 30% too narrow, by our tests."], "values": {"host_band_gap_eV": 2.71, "stable_charges": [1, -1], "transition_levels": [{"charges": "+1/-1", "above_valence_band_eV": 1.17, "below_conduction_band_eV": 1.54}]}, "structure": {"cell": {"a": 12.89, "b": 11.791, "c": 13.103, "beta": 103.54}, "sites": [["Ba", "4e", 0.1028, 0.1008, 0.2197], ["Ba", "4e", 0.3624, 0.5909, 0.1081], ["B", "4e", 0.0299, 0.726, 0.0876], ["B", "4e", 0.2167, 0.2204, 0.52], ["B", "4e", 0.2368, 0.7314, 0.2948], ["B", "4e", 0.4842, 0.7269, 0.3993], ["Se", "4e", 0.0395, 0.1501, 0.8381], ["Se", "4e", 0.0864, 0.1153, 0.4878], ["Se", "4e", 0.1026, 0.6823, 0.4905], ["Se", "4e", 0.1323, 0.6254, 0.1951], ["Se", "4e", 0.1655, 0.6734, 0.8915], ["Se", "4e", 0.1849, 0.1131, 0.9844], ["Se", "4e", 0.2821, 0.2061, 0.6777], ["Se", "4e", 0.2976, 0.6422, 0.7144], ["Se", "4e", 0.3107, 0.1433, 0.433], ["Se", "4e", 0.3543, 0.621, 0.3706], ["Se", "4e", 0.419, 0.1545, 0.1857], ["Se", "4e", 0.4415, 0.6087, 0.8637], ["Se", "4e", 0.4552, 0.2255, 0.9426]], "relaxed_in": "r²SCAN", "starting_structure": "a measured one from the Crystallography Open Database"}, "ground_state": {"method": "r²SCAN", "program": "our DFT code", "energy_above_hull_meV_per_atom": 0, "magnetic_order": "none"}, "notes_on_the_results": {"notes": ["As the Fermi level rises through the gap, the defect's charge goes from +1 to −1. (+1/−1) lies 1.17 eV above the valence-band top and 1.54 eV below the conduction-band bottom. It takes more than one electron at once (negative U), and there the charge 0 lies 0.17 eV higher.", "Counting from the valence-band top, the study from r²SCAN's energies, in HSE06's gap of 2.2 eV, has (+1/−1) at 0.83 eV. That puts (+1/−1) 1.42 eV below HSE06's conduction-band bottom.", "At a charge of +1, it has 1 Se at 1.50 Å. At a charge of −1, it has 1 Se at 1.49 Å, and one Se atom has moved 0.7 Å towards it."], "on_the_method": {"known_error": "This sort of defect wasn't checked systematically, but donors' levels deeper than 0.1 eV were 0.4 eV from measured ones on average, and anion vacancies' 0.2 eV."}}, "run_times": {"this_property": ["Our DFT code, r²SCAN DFPT permittivity and Born charges with their ground state (76 atoms, 8 k-points, further k-points of its own for the field's response): 8.2 min on 16 vCPUs (AMD EPYC).", "Our DFT code, RPA@r²SCAN dielectric matrix at one q-point with its ground state (76 atoms, 1 k-point, 8,076 empty bands, 100 eV screening cutoff): 55 min on 16 vCPUs (AMD EPYC).", "Our DFT code, DD-RSH-CAM single point (76 atoms, 2 k-points): 29 min on 32 vCPUs (Intel Xeon).", "Our DFT code, DD-RSH-CAM's screened stand-in single point with band energies (76 atoms, 2 k-points, bands at 1 k-point): 81 min on 32 vCPUs (Intel Xeon).", "Our DFT code, r²SCAN single point (76 atoms, 6 k-points): 21 s on 16 vCPUs (AMD EPYC).", "Our DFT code, HSE06 single point with band energies (76 atoms, 2 k-points, bands at 1 k-point): 45 min on 32 vCPUs (AMD EPYC).", "Our DFT code, r²SCAN single point with band energies (76 atoms, 12 k-points, bands at 4 k-points): 39 s on 16 vCPUs (AMD EPYC).", "Our DFT code, r²SCAN DFPT Γ-point phonons, permittivity and Born charges with their ground state (76 atoms, 8 k-points, further k-points of its own for the field's response): 32 min on 16 vCPUs (AMD EPYC).", "pydefect, finite-size charge corrections, 31 runs: 2 to 4 s each on 4 vCPUs, summing to 81 s.", "Its runs, timed or not, include those on the perfect crystal, and the semilocal search for the defect's structures."]}}